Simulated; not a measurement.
{"formula": "RbAg2CuBr4", "space_group": "Pmn2_1", "property": "orbital make-up of the electronic states", "method": {"name": "r²SCAN+rVV10, with Löwdin's projections of the states", "program": "our DFT code", "known_error": "In our tests on 61 crystals, our DFT code and VASP agreed within 0.05 eV on a centre and 1 point on a share nine times in ten, but another choice of orbitals often changes a share by 10 to 60% of itself, and typically moves a centre by 0.1 eV, or by 0.3 for an early metal's d and 0.7 for a metal's p."}, "notes": ["Our DFT code projects the states on free atoms' orbitals, made orthogonal by Löwdin's method, and our own script averages over energy, so counts and shares are approximate.", "A shell's centre is the mean energy of the middle 80% of its filled states, over all its element's atoms, and its marks are the means around their 10% and 90% points. Its count includes its share of the bonds, so a formally empty shell has one too.", "Energies are from the valence-band top, and states are counted down to −12 eV, or −17 for Rb 4p and Br 4p. A shell may have gaps between its marks, so its centre is a mean and needn't be a level. Weight in a distant band can pull a mark far out, and the centre too.", "The shares of the highest filled and the lowest empty state are means over any states that are degenerate with them. Those within 0.3 eV can differ, since a flatter band nearby can outweigh that state.", "These states are calculated without spin–orbit coupling, which would split Br 4p and Rb 4p.", "The remaining notes are on the crystal's structure and ground state.", "r²SCAN binds monovalent Cu in halides too weakly against divalent Cu and the metal, by 0.3 to 0.5 eV for each Cu atom in our tests against measurement. So it makes the real CuCl, CuBr and CuI unstable, and halides with less Cu too stable.", "r²SCAN+rVV10 puts Cu's and Ag's filled d levels too high, so such a compound's gap is typically 1 to 2 eV too narrow, and can close."], "caution": "Some of these results are doubtful; see the notes after them.", "values": {"filled_shells": {"Rb 4p": {"electrons_per_atom": 6.0, "centre_eV": -10.93, "lower_mark_eV": -11.0, "upper_mark_eV": -10.9}, "Ag 4d": {"electrons_per_atom": 9.9, "centre_eV": -3.37, "lower_mark_eV": -4.7, "upper_mark_eV": -2.1}, "Cu 3d": {"electrons_per_atom": 9.9, "centre_eV": -0.69, "lower_mark_eV": -2.8, "upper_mark_eV": -0.2}, "Br 4p": {"electrons_per_atom": 5.6, "centre_eV": -3.52, "lower_mark_eV": -5.0, "upper_mark_eV": -1.4}}, "shares_within_0.3_eV_of_the_valence_band_top_percent": {"Cu 3d": 71, "Br 4p": 23, "Ag 4d": 3, "the rest": 3}, "shares_within_0.3_eV_of_the_conduction_band_bottom_percent": {"Br 4p": 11, "Cu 3d": 2, "Ag 4d": 2, "the rest": 86}, "shares_of_the_highest_filled_state_percent": {"Cu 3d": 61, "Br 4p": 32, "Ag 4d": 5, "the rest": 2}, "shares_of_the_lowest_empty_state_percent": {"Br 4p": 7, "Cu 3d": 2, "Ag 4d": 2, "the rest": 90}}, "structure": {"cell": {"a": 10.226, "b": 6.455, "c": 6.787}, "sites": [["Rb", "2a", 0, 0.1545, 0], ["Ag", "4b", 0.2488, 0.3884, 0.4563], ["Cu", "2a", 0, 0.8537, 0.5012], ["Br", "2a", 0, 0.2317, 0.4799], ["Br", "2a", 0, 0.6823, 0.8173], ["Br", "4b", 0.1996, 0.7721, 0.3215]], "relaxed_in": "r²SCAN+rVV10", "starting_structure": "a calculated one from the Alexandria database"}, "ground_state": {"method": "r²SCAN+rVV10", "program": "our DFT code", "energy_above_hull_meV_per_atom": 61, "magnetic_order": "none"}, "notes_on_the_results": {"notes": ["The highest energy at which Rb 4p holds most of the states is −10.86 eV, and the next band begins 5.35 eV above that.", "The rest of the states lies in shells that aren't named, such as most elements' outer s, or in no orbital, as between the atoms. At the conduction-band bottom it is so large that the named shells are a poor description. Most metals' empty p shells aren't projected on, so their neighbours' counts and shares take in part of that weight.", "The remaining notes are on the crystal's structure and ground state.", "The crystal's relaxation moved far from the starting structure."]}, "run_times": {"this_property": ["Our DFT code, r²SCAN+rVV10 single point with density of states (16 atoms, 48 k-points, 432-point k-mesh for the density of states): 53 s on 16 vCPUs (AMD EPYC)."]}}